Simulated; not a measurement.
{"formula": "Sc6Mg2CN", "space_group": "Fm-3m", "property": "relaxed structure and formation energy", "method": {"name": "r²SCAN", "program": "dft", "known_error": "On alloys and other crystals with few anions or none in our tests, it missed measured formation enthalpies by 0.05 eV per atom and volumes by 1.5% on average. Its competing phases and elements may have used any of our builds. Put on one zero, their energies agreed within 0.13 meV per atom in nine of ten, but about one magnetic run in fifty ended in another state."}, "notes": ["A learned potential took the relaxation's first steps, and DFT finished it. No distortion of lower symmetry was looked for, except any that an order of spins or orbitals brings, so the crystal may be unstable against one.", "The hull is built from a list of measured and predicted phases of these elements, in the same method. Most of those were relaxed by a learned potential and then loosely by DFT, which in a few left the potential's cell as it was.", "In our tests the cohesive energies of 22 transition metals missed by 0.4 eV per atom on average, and a compound carries its elements' errors in proportion.", "The states at the Fermi level are averaged over about 0.1 eV.", "Our list of phases has no other structure of this formula, so none was compared."], "caution": "Some of these results are doubtful; see the notes after them.", "values": {"formation_energy_eV_per_atom": -0.653, "energy_above_hull_meV_per_atom": 0, "cohesive_energy_eV_per_atom": 4.65, "band_gap_eV": 0.0, "states_at_fermi_level_per_eV_per_atom": 0.53, "unenhanced_sommerfeld_coefficient_mJ_per_K2_per_mol_of_atoms": 1.24, "density_g_per_cm3": 3.01, "volume_Å3_per_atom": 18.98, "magnetic_order": "ferromagnetic", "kind_of_order_is_decided_in_this_method": true, "net_moment_μB_per_formula_unit": 1.43, "dimensions_of_bonding": 3, "is_polar": false, "nearest_neighbours_Å": {"Sc–N": 2.27, "Sc–C": 2.29, "Sc–Mg": 3.23}, "neighbours": {"Sc": "1 N at 2.27 Å, 1 C at 2.29 Å (N–Sc–C 180°), 8 Sc (4 at 3.21 and 4 at 3.24 Å) and 4 Mg at 3.23 Å", "Mg": "12 Sc at 3.23 Å [cuboctahedron]", "C": "6 Sc at 2.29 Å [CSc₆ octahedron]", "N": "6 Sc at 2.27 Å [NSc₆ octahedron]"}, "lowest_mixture_of_other_formulas": [{"formula": "Sc3MgC", "space_group": "Pm-3m", "share_of_atoms": 0.5, "formation_energy_eV_per_atom": -0.398, "structure_is_from": "OQMD"}, {"formula": "Sc3MgN", "space_group": "Pm-3m", "share_of_atoms": 0.5, "formation_energy_eV_per_atom": -0.901, "structure_is_from": "Alexandria"}], "energy_above_that_mixture_meV_per_atom": -4}, "structure": {"cell": {"a": 9.122}, "sites": [["Sc", "24e", 0.2509, 0, 0], ["Mg", "8c", 0.25, 0.25, 0.25], ["C", "4a", 0, 0, 0], ["N", "4b", 0.5, 0.5, 0.5]], "relaxed_in": "r²SCAN", "before_relaxation": {"source": "a guess, made by putting other elements into another crystal's structure, and relaxing or resizing it with learned potentials", "space_group": "Fm-3m", "cell": {"a": 9.088}, "sites": [["Sc", "24e", 0.2516, 0, 0], ["Mg", "8c", 0.25, 0.25, 0.25], ["C", "4a", 0, 0, 0], ["N", "4b", 0.5, 0.5, 0.5]]}}, "notes_on_the_results": {"notes": ["The formation energy is relative to hcp Sc (ferromagnetic in r²SCAN, unlike the real metal; the moments lower that metal by about 40 meV per Sc atom), hcp Mg, graphite and N₂ molecules.", "The relaxed crystal is itself among the listed phases, one built by analogy with a form of Sc₆Mg₂CO.", "DFT often gives a metal weak moments that the real one lacks, so this one's may not be real."]}, "run_times": {"relaxation_and_ground_state": ["The learned potential PET-MAD, first guess at the structure, which DFT may not use (10 atoms): 9 s on 4 vCPUs (AMD EPYC).", "r²SCAN single point, 7 runs (10 atoms): from 6 s (6×6×6 k-mesh, light settings) to 21 s (6×6×6 k-mesh, spin-polarised, light settings) on 4 vCPUs (AMD EPYC), summing to 85 s.", "r²SCAN single point, 2 runs (20 atoms, 108 k-points, spin-polarised, light settings): 15 to 16 s each on 16 vCPUs (AMD EPYC).", "r²SCAN relaxation (10 atoms, 6×6×6 k-mesh, spin-polarised, 4 steps): 10 s on 16 vCPUs (AMD EPYC).", "r²SCAN single point with band energies (10 atoms, 8×8×8 k-mesh, bands at 51 k-points, spin-polarised): 12 s on 16 vCPUs (AMD EPYC).", "Together these used 20 vCPU-minutes."]}}